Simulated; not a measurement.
{"formula": "Na6CdO4", "space_group": "P4_2/nmc", "property": "refractive index and optical absorption", "method": {"name": "r²SCAN by independent particles, moved to HSE06's gap, without excitons, local fields, phonons or spin–orbit coupling", "program": "dft", "known_error": "In our tests on 54 crystals with direct gaps over 1.2 eV, it missed the refractive index measured below the gap by 3% on average, while Abbe numbers were about a quarter too high, and absorption near the edge was often only half the measured."}, "notes": ["The onsets share the error of HSE06's gap. In our tests on 31 oxides and halides of Zn, Cd, Ga, In, Ge, Sn or Sb, HSE06's gap was nearly always narrower than the measured one, by 0.55 eV on average.", "The remaining notes are on the crystal's structure and ground state.", "The gap of an oxide of Zn, Cd, In or tetravalent Sn in r²SCAN is often half the real one."], "caution": "The crystal's structure or ground state is in some doubt; see the notes after the results.", "values": {"refractive_index_at_long_wavelengths": 1.73, "electronic_permittivity": 3.0, "refractive_index_at_589_nm": 1.81, "refractive_index_at_589_nm_by_polarisation": {"across c": 1.82, "along c": 1.79}, "birefringence_at_long_wavelengths": 0.035, "birefringence_at_589_nm": 0.035, "abbe_number": 9.5, "onset_of_direct_absorption_at_1_per_μm_eV": 2.89, "onset_above_band_gap_eV": 0.05, "onset_of_direct_absorption_at_10_per_μm_eV": 3.38, "direct_absorption_at_589_nm_per_μm": 0, "efficiency_of_an_ideal_solar_cell_0.5_μm_thick_by_direct_absorption_percent": 5.8}, "structure": {"origin_choice": 2, "cell": {"a": 7.598, "c": 5.471}, "sites": [["Na", "4d", 0.25, 0.25, 0.187], ["Na", "8f", 0.5345, 0.4655, 0.25], ["Cd", "2a", 0.75, 0.25, 0.75], ["O", "8g", 0.25, 0.0083, 0.449]], "relaxed_in": "r²SCAN", "starting_structure": "a calculated one from the Alexandria database"}, "ground_state": {"method": "r²SCAN", "program": "dft", "energy_above_hull_meV_per_atom": 0, "magnetic_order": "none"}, "notes_on_the_results": {"notes": ["Every transition is moved up by 0.92 eV, which makes the least direct gap 2.85 eV, as in HSE06. That is also its band gap, to within 0.02 eV.", "The transition across r²SCAN's least direct gap, at Γ, is allowed: its Kane energy 2|p|²/m is 1.20 eV, as a mean over polarisations (0.00 across c and 3.6 along c). Another strong transition lies only 0.14 eV higher, and isn't counted.", "Some polarisation reaches 1 per μm at 2.85 eV, and at 2.99 eV all of them do, a spread of 0.14 eV. By axis, it is first reached at 2.99 eV across c and 2.85 eV along c.", "Up to 10 eV, the mean ε₂, smoothed by 0.1 eV, has peaks of 1.7 at 5.0 eV and 2.6 at 7.4 eV.", "Sunlight (AM1.5G) offers 2.8 mA/cm² above the band gap of 2.83 eV, of which a film 500 nm thick on a mirror, with no reflection at its front, absorbs 2.5. With only the radiative loss of a perfect absorber with that gap, a film's efficiency would be 5.8%.", "The remaining notes are on the crystal's structure and ground state.", "Learned potentials relaxed some other structures of this formula and put them higher, and DFT didn't calculate them, so one may still be lower."]}, "run_times": {"this_property": ["HSE06 single point with band energies (22 atoms, 45 k-points, bands at 7 k-points): 38 s on 16 vCPUs (Intel Xeon).", "r²SCAN single point with independent-particle optics (22 atoms, 48 k-points, 12-point k-mesh for the optics, 166 bands, k·p interpolation between the k-points): 91 s on 4 vCPUs (Intel Xeon).", "r²SCAN single point with independent-particle optics (22 atoms, 48 k-points, 1 k-point for the optics, 32 empty bands): 23 s on 4 vCPUs (Intel Xeon).", "Together these used 18 vCPU-minutes."]}}